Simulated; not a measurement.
{"series": "Responses to fields and strains: HfO2 with 2 Al on cation sites and 2 Nb on cation sites, in a cell of 32 formula units, as a (001) film", "what_changes": "the strain", "about": "These values are gathered from the members' own records, and the series may have further members that aren't given here. A pair of members is compared in the methods that have both. The methods disagree on it if two put it in opposite orders, each by more than any stated margin, and it's otherwise too close to tell if one is within that margin. Signs are counted likewise. A percentage is null where the mean size is within the margin. Agreement between methods doesn't show that they're right.", "quantities": [{"quantity": "the polar phase's static permittivity normal to the film", "methods_and_checks": ["DFT, for one domain at 0 K, from structures that the learned potential PET-MAD proposed. Each functional has its own relaxations. Against measurements, the static permittivity of stress-free cells in r²SCAN+rVV10 had errors of −31 to +145% (8 values) in HfO2 and its alloys and −11 to +27% (6 values) in ZrO2 and its alloys."], "members": [{"member": "-2%", "r²SCAN+rVV10": 21.7, "r²SCAN": 22.4, "PBEsol": 22.6, "LDA": 21.3}, {"member": "0%", "r²SCAN+rVV10": 23.5, "r²SCAN": 24.8, "PBEsol": 24.4, "LDA": 22.6}, {"member": "2%", "note": "No value in r²SCAN+rVV10. It distorted past our own limits for counting it as that phase, or changed its variant."}], "agreement": {"margin": 0.2, "all methods": {"on_each_member's_sign": {"agree": 2, "disagree": 0}, "on_each_pair's_order": {"agree": 1, "disagree": 0}}, "r²SCAN against r²SCAN+rVV10": {"on_each_member's_sign": {"agree": 2, "disagree": 0}, "on_each_pair's_order": {"agree": 1, "disagree": 0}, "mean_difference": 1.0, "mean_absolute_difference_as_percent_of_the_mean_size": 4.4, "mean_absolute_difference_in_changes_between_members_as_percent_of_their_mean_size": 33.3}, "PBEsol against r²SCAN+rVV10": {"on_each_member's_sign": {"agree": 2, "disagree": 0}, "on_each_pair's_order": {"agree": 1, "disagree": 0}, "mean_difference": 0.9, "mean_absolute_difference_as_percent_of_the_mean_size": 4.0, "mean_absolute_difference_in_changes_between_members_as_percent_of_their_mean_size": 0.0}, "LDA against r²SCAN+rVV10": {"on_each_member's_sign": {"agree": 2, "disagree": 0}, "on_each_pair's_order": {"agree": 1, "disagree": 0}, "mean_difference": -0.65, "mean_absolute_difference_as_percent_of_the_mean_size": 2.9, "mean_absolute_difference_in_changes_between_members_as_percent_of_their_mean_size": 27.8}}}, {"quantity": "the polar phase's e33, in C/m²", "methods_and_checks": ["DFT, for one domain at 0 K, from structures that the learned potential PET-MAD proposed. Each functional has its own relaxations. Signs are for an axis along the polarisation, as counted from the fluorite structure. This quantity wasn't checked against measurements in HfO2 or ZrO2."], "members": [{"member": "-2%", "r²SCAN+rVV10": -0.79, "r²SCAN": -0.66, "PBEsol": -0.77, "LDA": -0.97}, {"member": "0%", "r²SCAN+rVV10": -1.52, "r²SCAN": -1.51, "PBEsol": -1.45, "LDA": -1.53}, {"member": "2%", "note": "No value in r²SCAN+rVV10. It distorted past our own limits for counting it as that phase, or changed its variant."}], "agreement": {"margin": 0.015, "all methods": {"on_each_member's_sign": {"agree": 2, "disagree": 0}, "on_each_pair's_order": {"agree": 1, "disagree": 0}}, "r²SCAN against r²SCAN+rVV10": {"on_each_member's_sign": {"agree": 2, "disagree": 0}, "on_each_pair's_order": {"agree": 1, "disagree": 0}, "mean_difference": 0.07, "mean_absolute_difference_as_percent_of_the_mean_size": 6.1, "mean_absolute_difference_in_changes_between_members_as_percent_of_their_mean_size": 16.4}, "PBEsol against r²SCAN+rVV10": {"on_each_member's_sign": {"agree": 2, "disagree": 0}, "on_each_pair's_order": {"agree": 1, "disagree": 0}, "mean_difference": 0.045, "mean_absolute_difference_as_percent_of_the_mean_size": 3.9, "mean_absolute_difference_in_changes_between_members_as_percent_of_their_mean_size": 6.8}, "LDA against r²SCAN+rVV10": {"on_each_member's_sign": {"agree": 2, "disagree": 0}, "on_each_pair's_order": {"agree": 1, "disagree": 0}, "mean_difference": -0.095, "mean_absolute_difference_as_percent_of_the_mean_size": 8.2, "mean_absolute_difference_in_changes_between_members_as_percent_of_their_mean_size": 23.3}}}, {"quantity": "the polar phase's d33 with its plane clamped, in pm/V", "methods_and_checks": ["DFT, for one domain at 0 K, from structures that the learned potential PET-MAD proposed. Each functional has its own relaxations. Signs are for an axis along the polarisation, as counted from the fluorite structure. This quantity wasn't checked against measurements in HfO2 or ZrO2."], "members": [{"member": "-2%", "r²SCAN+rVV10": -1.91, "r²SCAN": -1.57, "PBEsol": -1.93, "LDA": -2.33}, {"member": "0%", "r²SCAN+rVV10": -3.77, "r²SCAN": -3.81, "PBEsol": -3.8, "LDA": -3.85}, {"member": "2%", "note": "No value in r²SCAN+rVV10. It distorted past our own limits for counting it as that phase, or changed its variant."}], "agreement": {"margin": 0.05, "all methods": {"on_each_member's_sign": {"agree": 2, "disagree": 0}, "on_each_pair's_order": {"agree": 1, "disagree": 0}}, "r²SCAN against r²SCAN+rVV10": {"on_each_member's_sign": {"agree": 2, "disagree": 0}, "on_each_pair's_order": {"agree": 1, "disagree": 0}, "mean_difference": 0.15, "mean_absolute_difference_as_percent_of_the_mean_size": 6.7, "mean_absolute_difference_in_changes_between_members_as_percent_of_their_mean_size": 20.4}, "PBEsol against r²SCAN+rVV10": {"on_each_member's_sign": {"agree": 2, "disagree": 0}, "on_each_pair's_order": {"agree": 1, "disagree": 0}, "mean_difference": -0.025, "mean_absolute_difference_as_percent_of_the_mean_size": 0.9, "mean_absolute_difference_in_changes_between_members_as_percent_of_their_mean_size": 0.5}, "LDA against r²SCAN+rVV10": {"on_each_member's_sign": {"agree": 2, "disagree": 0}, "on_each_pair's_order": {"agree": 1, "disagree": 0}, "mean_difference": -0.25, "mean_absolute_difference_as_percent_of_the_mean_size": 8.8, "mean_absolute_difference_in_changes_between_members_as_percent_of_their_mean_size": 18.3}}}, {"quantity": "the monoclinic phase's static permittivity normal to the film, with its long axis (when stress-free) along the film's normal and its twofold axis in the film's plane", "methods_and_checks": ["DFT, for one domain at 0 K, from structures that the learned potential PET-MAD proposed. Each functional has its own relaxations. Against measurements, the static permittivity of stress-free cells in r²SCAN+rVV10 had errors of −31 to +145% (8 values) in HfO2 and its alloys and −11 to +27% (6 values) in ZrO2 and its alloys."], "members": [{"member": "-2%", "r²SCAN+rVV10": 15.1, "r²SCAN": 15.5, "PBEsol": 15.8, "LDA": 15.0}, {"member": "0%", "r²SCAN+rVV10": 15.5, "r²SCAN": 15.9, "PBEsol": 16.2, "LDA": 15.4}], "agreement": {"margin": 0.2, "all methods": {"on_each_member's_sign": {"agree": 2, "disagree": 0}, "on_each_pair's_order": {"agree": 1, "disagree": 0}}, "r²SCAN against r²SCAN+rVV10": {"on_each_member's_sign": {"agree": 2, "disagree": 0}, "on_each_pair's_order": {"agree": 1, "disagree": 0}, "mean_difference": 0.4, "mean_absolute_difference_as_percent_of_the_mean_size": 2.6, "mean_absolute_difference_in_changes_between_members_as_percent_of_their_mean_size": 0.0}, "PBEsol against r²SCAN+rVV10": {"on_each_member's_sign": {"agree": 2, "disagree": 0}, "on_each_pair's_order": {"agree": 1, "disagree": 0}, "mean_difference": 0.7, "mean_absolute_difference_as_percent_of_the_mean_size": 4.6, "mean_absolute_difference_in_changes_between_members_as_percent_of_their_mean_size": 0.0}, "LDA against r²SCAN+rVV10": {"on_each_member's_sign": {"agree": 2, "disagree": 0}, "on_each_pair's_order": {"agree": 1, "disagree": 0}, "mean_difference": -0.1, "mean_absolute_difference_as_percent_of_the_mean_size": 0.7, "mean_absolute_difference_in_changes_between_members_as_percent_of_their_mean_size": 0.0}}}, {"quantity": "the tetragonal phase's static permittivity normal to the film, with its fourfold axis in the film's plane", "methods_and_checks": ["DFT, for one domain at 0 K, from structures that the learned potential PET-MAD proposed. Each functional has its own relaxations. Against measurements, the static permittivity of stress-free cells in r²SCAN+rVV10 had errors of −31 to +145% (8 values) in HfO2 and its alloys and −11 to +27% (6 values) in ZrO2 and its alloys."], "members": [{"member": "0%", "note": "In every method the tetragonal cell has distorted with the cell's own period, and only 18 to 39% of the Hf and Zr that could have eight bonds keep them. That can halve its permittivity.", "r²SCAN+rVV10": 34.2, "r²SCAN": 28.3, "PBEsol": 29.8, "LDA": 40.7}, {"member": "2%", "note": "In every method the tetragonal cell has distorted with the cell's own period, and only 11 to 21% of the Hf and Zr that could have eight bonds keep them. That can halve its permittivity.", "r²SCAN+rVV10": 27.1, "r²SCAN": 25.5, "PBEsol": 26.7, "LDA": 29.0}], "agreement": {"margin": 0.3, "all methods": {"on_each_member's_sign": {"agree": 2, "disagree": 0}, "on_each_pair's_order": {"agree": 1, "disagree": 0}}, "r²SCAN against r²SCAN+rVV10": {"on_each_member's_sign": {"agree": 2, "disagree": 0}, "on_each_pair's_order": {"agree": 1, "disagree": 0}, "mean_difference": -3.75, "mean_absolute_difference_as_percent_of_the_mean_size": 12.2, "mean_absolute_difference_in_changes_between_members_as_percent_of_their_mean_size": 60.6}, "PBEsol against r²SCAN+rVV10": {"on_each_member's_sign": {"agree": 2, "disagree": 0}, "on_each_pair's_order": {"agree": 1, "disagree": 0}, "mean_difference": -2.4, "mean_absolute_difference_as_percent_of_the_mean_size": 7.8, "mean_absolute_difference_in_changes_between_members_as_percent_of_their_mean_size": 56.3}, "LDA against r²SCAN+rVV10": {"on_each_member's_sign": {"agree": 2, "disagree": 0}, "on_each_pair's_order": {"agree": 1, "disagree": 0}, "mean_difference": 4.2, "mean_absolute_difference_as_percent_of_the_mean_size": 13.7, "mean_absolute_difference_in_changes_between_members_as_percent_of_their_mean_size": 64.8}}}]}